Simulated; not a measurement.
{"formula": "MgAg3Al3", "space_group": "R-3", "property": "Bader charges", "method": {"name": "r²SCAN, with Bader's analysis of the density", "program": "our DFT code", "known_error": "In our tests on over 100 crystals, our DFT code's and VASP's mean charges of an element differed by 0.01 e in the median, and by about 0.3 e at most, in perchlorates, where our DFT code's match a calculation with all the electrons."}, "notes": ["A Bader charge is not an oxidation state: in a salt it's usually smaller, and in an alloy it also counts how the atoms share the space.", "Our own script averages the atoms' charges, and gives any maximum of the density on a bond between two like atoms of a non-metal or metalloid to those atoms.", "Electrons between the atoms, as in an electride, count as an atom's unless the density has a maximum there."], "structure": {"cell": {"a": 7.628, "c": 15.736}, "sites": [["Mg", "6c", 0, 0, 0.169], ["Ag", "18f", 0.0017, 0.3152, 0.5501], ["Al", "18f", -0.0007, 0.668, 0.9544]], "relaxed_in": "r²SCAN", "starting_structure": "a calculated one from the Alexandria database"}, "values": {"mean_charges_e": {"Mg": 1.58, "Ag": -1.54, "Al": 1.02}, "mean_basin_volumes_Å3": {"Mg": 6.3, "Ag": 27.8, "Al": 14.2}}, "ground_state": {"method": "r²SCAN", "program": "our DFT code", "energy_above_hull_meV_per_atom": 50, "magnetic_order": "none"}, "run_times": {"this_property": ["Our DFT code, r²SCAN single point with Bader charges (14 atoms, 400 k-points): 31 s on 16 vCPUs (Intel Xeon)."]}}